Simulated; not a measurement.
{"reaction": "Cu(dmap)2 + HF → CuF(dmap) + Hdmap", "what": "Exchange of dmap in bis(1-dimethylamino-2-propoxo)copper with HF, in the gas", "ligands": {"dmap": "1-dimethylamino-2-propoxo"}, "about": "Each species is calculated as one uncharged molecule in vacuum, in its lowest form found, whatever its form in a real solid, liquid or vapour. Molecules are chosen to fill series, and some have never been made.", "series": ["Exchange of X in CuX2 with HF, in the gas", "Exchange of dmap in Cu(dmap)2 with a co-reactant, in the gas"], "method": {"program": "The DFT code, in Gaussian basis sets, with all electrons and scalar relativity (X2C).", "structures": "Shapes, conformers and spins were searched with the learned potential OrbMol-v2. The lowest few of each spin were then relaxed in PBE0-D3(BJ), which also gave the harmonic vibrations. That used x2c-TZVPPall on C and H, and the energies' basis on other atoms.", "energies": "Single points on those structures, each with a search for lower electronic states, in x2c-TZVPPall (quadruple zeta from K on) with added diffuse functions, and with no counterpoise correction. Open shells are unrestricted, and so is a singlet where that lowers it. Each species has the spin that is lowest in ωB97M-V, which is the main method. ωB97M(2) is a double hybrid. Its second-order term can fail badly for a partly filled d shell, above all in the first row.", "thermal_terms": "An ideal gas at 1 bar, of rigid rotors with PBE0-D3(BJ)'s unscaled harmonic vibrations. The entropy of modes under about 100 cm⁻¹ is damped by Grimme's formula. Only one conformer counts, so entropies and free energies of floppy molecules are rough. All the methods share these terms, and the spin–orbit shift.", "charges_and_bond_orders": "Intrinsic charges and spin populations come from the DFT code's own form of intrinsic atomic orbitals, and bond orders are Wiberg–Mayer indices in similar orbitals.", "spin_orbit_coupling": "Only degenerate radicals' first-order lowering is counted, from their PBE0 orbitals, or for a free atom from the DFT code's built-in PBE atom."}, "check_against_measurements": "This reaction counts as unchecked, as the check had too few cases like it. On 30 measured exchange enthalpies (nearly all the mean, per ligand, of replacing all of a centre's halides, methyls or hydrides with HF or water), ωB97M-V is off by a mean of 5 kJ/mol (11%), and passes the marks that were set beforehand.", "check_of_the_search": "Of 139 random reactions that were searched again, with 2.5 times the effort and other random starts, 0 of 263 species and 2 of 32 saddles came out over 4 kJ/mol lower. The largest fall in a barrier was 41 kJ/mol (13%). The reaction enthalpies moved by a mean of 0.1 kJ/mol (0.04%). That leaves out 1 whose repeat hadn't ended.", "products_less_reactants": {"enthalpy_at_298_K_kJ_per_mol": {"ωB97M-V": 46.9, "PBE0-D3(BJ)": 43.9, "r²SCAN-D4": 50.5, "ωB97M(2)": 60.2}, "agreement": "The 4 values agree on its sign. They span 16 kJ/mol, or 35% of ωB97M-V's.", "its_parts_kJ_per_mol": {"ωB97M-V electronic energy": 43.4, "spin–orbit shift": 0.0, "PBE0-D3(BJ) zero-point energy": 6.8, "heating to 298 K": -3.3}, "PBE0-D3(BJ)_entropy_at_298_K_J_per_mol_K": 74, "ωB97M-V_Gibbs_energy_at_1_bar_kJ_per_mol": {"298 K": 25, "500 K": 9, "700 K": -5}, "D3(BJ)_dispersion's_part_of_PBE0's_value_kJ_per_mol": 19.4}, "barrier": {"path": "One step, in the reactant's spin, in which one molecule of the co-reactant binds to the centre, and passes a hydrogen to the leaving ligand's donor atom. No other mechanism was searched, and one may be faster. Any complex of the two reactants isn't calculated here. Where a Lewis acid meets a base such as NH3 or H2O, the barrier from their complex can be higher by 100 kJ/mol or more.", "search": "It's the lowest found in 24 tries with the learned potential OrbMol-v2, refined in PBE0-D3(BJ). It was followed downhill to both sides in PBE0-D3(BJ) too.", "check_against_measurements": "This kind of step is unchecked, as the check had no such case. A check on 9 measured activation energies (of β-hydride elimination from alkyls of B, Al and Ga, and of the decay of SiH4, Si2H6 and GeH4) missed its marks, as only 5 gave a saddle in PBE0. With ωB97M-V added for such saddles, 9 of the same cases give one, and ωB97M-V is off by a mean of 10 kJ/mol (6.3%), and most on Si2H6, whose saddle lies under its products. Its changes between like molecules are 83% off, and too few are clear for a verdict.", "notes": ["The saddle lies below the separate reactants, which first bind to each other.", "In enthalpy the saddle lies below the separate products, so parting those takes more than this barrier."], "from_the_separate_reactants_to_the_saddle_without_tunnelling": {"enthalpy_at_298_K_kJ_per_mol": {"ωB97M-V": -60.4, "PBE0-D3(BJ)": -56.8, "r²SCAN-D4": -62.4, "ωB97M(2)": -52.4}, "agreement": "The 4 values agree on its sign. They span 10 kJ/mol, or 16% of ωB97M-V's.", "its_parts_kJ_per_mol": {"ωB97M-V electronic energy": -64.2, "spin–orbit shift": 0.0, "PBE0-D3(BJ) zero-point energy": 9.7, "heating to 298 K": -6.0}, "PBE0-D3(BJ)_entropy_at_298_K_J_per_mol_K": -151, "ωB97M-V_Gibbs_energy_at_1_bar_kJ_per_mol": {"298 K": -16, "500 K": 16, "700 K": 47}, "D3(BJ)_dispersion's_part_of_PBE0's_value_kJ_per_mol": -9.7}, "saddle_in_PBE0-D3(BJ)": {"imaginary_wavenumber_cm⁻¹": 132, "breaking": [{"bond": "F–H", "length_Å": 1.35, "order": 0.24}, {"bond": "Cu–O", "length_Å": 2.135, "order": 0.17}], "forming": [{"bond": "O–H", "length_Å": 1.06, "order": 0.59}, {"bond": "Cu–F", "length_Å": 2.2, "order": 0.1}], "moving_hydrogen's_intrinsic_charge_e": 0.38, "centre's_intrinsic_charge_e": 1.22, "atoms_Å": "Cu 0.000 0.000 0.000; O 1.295 0.148 -1.690; C 2.620 -0.115 -1.272; C 3.626 0.514 -2.213; C 2.812 0.396 0.149; N 1.748 -0.081 1.041; C 1.977 -1.456 1.479; C 1.608 0.798 2.204; H 2.744 -1.204 -1.295; H 3.471 0.146 -3.227; H 3.508 1.600 -2.220; H 4.649 0.279 -1.911; H 2.749 1.485 0.127; H 3.797 0.110 0.541; H 2.102 -2.109 0.616; H 2.880 -1.518 2.101; H 1.109 -1.788 2.045; H 2.531 0.806 2.797; H 0.778 0.439 2.811; H 1.385 1.805 1.855; O -0.984 -0.658 1.448; C -2.318 -0.886 1.161; C -3.199 -0.547 2.350; C -2.725 -0.053 -0.050; N -1.696 -0.154 -1.097; C -1.710 -1.465 -1.744; C -1.861 0.897 -2.100; H -2.491 -1.953 0.919; H -3.076 0.505 2.617; H -2.904 -1.151 3.209; H -4.255 -0.739 2.140; H -2.769 0.997 0.250; H -3.707 -0.342 -0.451; H -0.893 -1.513 -2.463; H -2.661 -1.630 -2.265; H -1.575 -2.249 -1.001; H -1.085 0.794 -2.857; H -2.845 0.816 -2.579; H -1.746 1.869 -1.627; F 0.461 2.060 -0.621; H 1.043 1.141 -1.419"}}, "rates": {"method": "Transition-state theory for this one path, with no tunnelling or recrossing, for a free precursor molecule in 100 Pa of the co-reactant. It's capped where the step or its reverse would outrun the collisions of hard spheres 5 Å across. Where the two bind by over about 90 kJ/mol, most of the precursor can be held as their complex, and reacts more slowly than this. It's the forward rate alone, in the high-pressure limit, so a small molecule at a reactor's pressure can be far slower, and a surface far faster. The rates aren't checked against measurements, and an error of 10 kJ/mol changes one 8-fold at 300 °C. The methods share their entropies, whose error can be tenfold too, and isn't in the spread.", "200 °C": {"log10_of_the_rate_per_s": {"ωB97M-V": 5.4, "PBE0-D3(BJ)": 5.8, "r²SCAN-D4": 5.0, "ωB97M(2)": 4.0}, "spread_across_methods_in_powers_of_ten": 1.8, "in_ωB97M-V": {"set_by": "the products' parting", "ΔH_kJ_per_mol": 45, "log10_of_the_prefactor_of_exp(−ΔH/RT)_per_s": 10.4}}, "300 °C": {"log10_of_the_rate_per_s": {"ωB97M-V": 6.3, "PBE0-D3(BJ)": 6.6, "r²SCAN-D4": 5.9, "ωB97M(2)": 5.1}, "spread_across_methods_in_powers_of_ten": 1.5, "in_ωB97M-V": {"set_by": "the products' parting", "ΔH_kJ_per_mol": 44, "log10_of_the_prefactor_of_exp(−ΔH/RT)_per_s": 10.2}}, "400 °C": {"log10_of_the_rate_per_s": {"ωB97M-V": 6.8, "PBE0-D3(BJ)": 6.5, "r²SCAN-D4": 6.6, "ωB97M(2)": 5.8}, "spread_across_methods_in_powers_of_ten": 1.0, "in_ωB97M-V": {"set_by": "the saddle", "ΔH_kJ_per_mol": -63, "log10_of_the_prefactor_of_exp(−ΔH/RT)_per_s": 1.9}}}, "species": [{"species": "Cu(dmap)2", "name": "bis(1-dimethylamino-2-propoxo)copper", "formula": "C10H24CuN2O2", "spin": "doublet", "⟨S²⟩_in_ωB97M-V": 0.753, "starts_relaxed": {"by the learned potential": 32, "by DFT, until clearly higher": 1}, "in_PBE0-D3(BJ)": {"bonds_to_the_centre": [{"ligand": "dmap", "count": 2, "binds": "by 2 of its 2 possible donor atoms", "distances_Å": {"Cu–O": 1.863, "Cu–N": 2.061}, "sum_of_those_bonds'_orders": 0.64, "ligand's_intrinsic_charge_e": -0.59}], "angles_degrees": {"N–Cu–N": [179], "N–Cu–O": [87, 93], "O–Cu–O": [177]}, "centre's_charge_e": {"intrinsic": 1.18, "Bader": 1.1}, "centre's_intrinsic_spin_population": 0.64, "dipole_moment_D": 0.18, "highest_filled_level_eV": -5.54, "orbital_gap_eV": 4.61, "zero_point_energy_kJ_per_mol": 907.8, "entropy_at_298_K_J_per_mol_K": 567, "strongest_harmonic_infrared_bands_[cm⁻¹,km/mol]": [[969, 114], [1180, 213], [2880, 194], [3009, 298], [3113, 124]], "atoms_Å": "Cu 0.000 0.000 0.000; O 1.089 0.201 -1.498; C 2.439 0.094 -1.224; C 3.267 0.861 -2.239; C 2.713 0.617 0.184; N 1.729 0.058 1.119; C 2.037 -1.323 1.481; C 1.585 0.864 2.326; H 2.770 -0.963 -1.265; H 3.070 0.477 -3.240; H 2.990 1.918 -2.222; H 4.339 0.773 -2.040; H 2.570 1.701 0.174; H 3.737 0.407 0.525; H 2.135 -1.930 0.582; H 2.976 -1.377 2.047; H 1.222 -1.716 2.087; H 2.507 0.851 2.921; H 0.755 0.470 2.911; H 1.357 1.893 2.051; O -1.080 -0.304 1.487; C -2.394 -0.594 1.172; C -3.328 -0.207 2.305; C -2.783 0.143 -0.107; N -1.731 -0.031 -1.116; C -1.792 -1.343 -1.753; C -1.756 1.013 -2.134; H -2.529 -1.680 0.995; H -3.245 0.864 2.506; H -3.046 -0.743 3.212; H -4.370 -0.444 2.074; H -2.837 1.210 0.123; H -3.758 -0.175 -0.501; H -0.931 -1.454 -2.411; H -2.717 -1.451 -2.336; H -1.763 -2.127 -0.997; H -0.880 0.901 -2.771; H -2.672 0.954 -2.736; H -1.712 1.990 -1.654"}}, {"species": "HF", "name": "hydrogen fluoride", "formula": "HF", "smiles": "F", "spin": "singlet"}, {"species": "CuF(dmap)", "name": "(1-dimethylamino-2-propoxo)fluorocopper", "formula": "C5H12CuFNO", "spin": "doublet", "⟨S²⟩_in_ωB97M-V": 0.754, "starts_relaxed": {"by the learned potential": 24, "by DFT, until clearly higher": 1}, "in_PBE0-D3(BJ)": {"bonds_to_the_centre": [{"ligand": "F", "count": 1, "distances_Å": {"Cu–F": 1.766}, "bond_order": 0.37, "relaxed_force_constant_N_per_m": 331, "ligand's_intrinsic_charge_e": -0.77}, {"ligand": "dmap", "count": 1, "binds": "by 2 of its 2 possible donor atoms", "distances_Å": {"Cu–O": 1.796, "Cu–N": 2.016}, "sum_of_those_bonds'_orders": 0.81, "ligand's_intrinsic_charge_e": -0.48}], "angles_degrees": {"F–Cu–N": [105], "F–Cu–O": [166], "N–Cu–O": [89]}, "centre's_charge_e": {"intrinsic": 1.25, "Bader": 1.16}, "centre's_intrinsic_spin_population": 0.69, "dipole_moment_D": 5.28, "highest_filled_level_eV": -6.79, "orbital_gap_eV": 4.06, "zero_point_energy_kJ_per_mol": 459.7, "entropy_at_298_K_J_per_mol_K": 436, "strongest_harmonic_infrared_bands_[cm⁻¹,km/mol]": [[690, 144], [1176, 66], [2915, 69], [3024, 108], [3122, 45]], "atoms_Å": "Cu 0.000 0.000 0.000; F -0.743 0.908 1.320; O 0.355 -1.092 -1.381; C 1.708 -1.156 -1.696; C 1.903 -1.504 -3.158; C 2.356 0.185 -1.369; N 1.915 0.627 -0.031; C 2.023 2.073 0.147; C 2.632 -0.066 1.040; H 2.208 -1.940 -1.097; H 1.438 -0.743 -3.789; H 1.425 -2.460 -3.374; H 2.962 -1.581 -3.416; H 3.452 0.158 -1.420; H 1.993 0.924 -2.087; H 3.073 2.389 0.120; H 1.479 2.581 -0.647; H 1.580 2.348 1.103; H 3.695 0.205 1.025; H 2.202 0.216 2.000; H 2.543 -1.143 0.913"}}, {"species": "Hdmap", "name": "1-dimethylamino-2-propanol", "formula": "C5H13NO", "smiles": "C[C@H](O)CN(C)C", "spin": "singlet"}], "run_times": ["search over shapes, conformers and spins, with the learned potential OrbMol-v2, 4 runs (2 to 39 atoms): 10 to 366 s each on 4 vCPUs (AMD EPYC).", "PBE0-D3(BJ) relaxations and vibrations, in the DFT code (39 atoms): 515 s on 16 vCPUs (AMD EPYC).", "single points in four functionals, with PBE0's charges and bond orders, in the DFT code, 2 runs (39 to 41 atoms): 255 to 365 s each on 16 vCPUs (AMD EPYC).", "PBE0-D3(BJ) relaxations and vibrations, in the DFT code (2 atoms): 4 s on 4 vCPUs (AMD EPYC).", "single points in four functionals, with PBE0's charges and bond orders, in the DFT code (2 atoms): 9 s on 4 vCPUs (AMD EPYC).", "PBE0-D3(BJ) relaxations and vibrations, in the DFT code, 2 runs (20 to 21 atoms): 37 to 255 s each on 8 vCPUs (AMD EPYC).", "single points in four functionals, with PBE0's charges and bond orders, in the DFT code, 2 runs (20 to 21 atoms): 79 to 246 s each on 8 vCPUs (AMD EPYC).", "search for the saddle point, with the learned potential OrbMol-v2 (41 atoms): 1,421 s on 4 vCPUs (AMD EPYC).", "PBE0-D3(BJ) saddle search and vibrations, in the DFT code (41 atoms): 1,445 s on 16 vCPUs (AMD EPYC)."]}